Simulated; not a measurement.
{"formula": "Cs2AgI3", "space_group": "Pnma", "property": "large polarons", "method": {"name": "r²SCAN+rVV10, by Fröhlich's model and Feynman's solution of it, from the band masses, the Born charges and the vibrations at Γ, with the response to a field in r²SCAN", "program": "dft", "known_error": "In our tests on six simple semiconductors and halides, the electrons' coupling lay within 20% of the value that follows from measurements in five (listed by Devreese, arXiv:cond-mat/0004497) and was half of it in CuCl (whose measured phonon we took from memory), and holes, edges of d or f bands and compounds of Pb, Bi or Po weren't tested."}, "notes": ["Spin–orbit coupling is left out. Where an edge is made of the levels of I, other than s levels, it can change that carrier's mass severalfold, and the other values change with the mass.", "Masses are in electron masses, at the polar phonons' energy from each band edge, and α is the Fröhlich coupling. The model leaves out short-range forces, which can trap a carrier whatever its α.", "The remaining notes are on the crystal's structure and ground state.", "r²SCAN+rVV10 puts Cu's and Ag's filled d levels too high, so such a compound's gap is typically 1 to 2 eV too narrow, and can close.", "With spin–orbit coupling a gap in r²SCAN+rVV10 is usually too narrow, so it needn't be nearer the real one than the gap without."], "caution": "Some of these results are doubtful; see the notes after them.", "structure": {"cell": {"a": 14.504, "b": 4.909, "c": 15.224}, "sites": [["Cs", "4c", 0.0151, 0.25, 0.1773], ["Cs", "4c", 0.1783, 0.25, 0.5185], ["Ag", "4c", 0.2565, 0.25, 0.8082], ["I", "4c", 0.1314, 0.25, 0.9517], ["I", "4c", 0.2771, 0.25, 0.2132], ["I", "4c", 0.4435, 0.25, 0.8645]], "relaxed_in": "r²SCAN+rVV10", "starting_structure": "a measured one from the Crystallography Open Database"}, "values": {"electron_frohlich_coupling": 2.33, "electron_polaron_binding_meV": 29, "electron_polaron_mass_m_e": 0.56, "hole_frohlich_coupling": 4.83, "hole_polaron_binding_meV": 62, "hole_polaron_mass_m_e": null, "mean_longitudinal_polar_phonon_meV": 12}, "ground_state": {"method": "r²SCAN+rVV10", "program": "dft", "energy_above_hull_meV_per_atom": 0, "magnetic_order": "none"}, "notes_on_the_results": {"notes": ["ε∞ is 3.34 and ε₀ is 5.41, and 1/ε∞ − 1/ε₀, as a mean over directions, is 0.115. The longitudinal polar modes that screen most lie between 9 and 15 meV.", "Electrons, at Γ: the conductivity mass is 0.35, and α uses ⟨√m⟩² = 0.36. Summed over the polar modes, α is 2.33, and with a mean phonon of 12 meV the length √(ħ/2mω) is 29.8 Å. The polaron is bound by 28.7 meV, and its mass is 0.56.", "Holes, at Γ: the conductivity mass is 1.4, and α uses ⟨√m⟩² = 1.6. Summed over the polar modes, α is 4.83, and with a mean phonon of 12 meV the length √(ħ/2mω) is 14.3 Å. The polaron is bound by 62.2 meV, and its mass is 7.6. With the band's anisotropy, the coupling is taken to add to the polaron's mass as α = 5.64 would in a round band. By direction and band, the masses run from about 0.71 to 2.5 or more, so one mass stands for them only roughly. The polaron's mass counts as no value, since at so strong a coupling it rises steeply with any error in α, and the carrier may trap itself.", "The lowest vibration at Γ, at 18 cm⁻¹, is too near zero to tell whether the crystal would distort.", "The remaining notes are on the crystal's structure and ground state.", "The ground state's band edges weren't searched for again with spin–orbit coupling, so its gap with that may be too wide."]}, "run_times": {"this_property": ["r²SCAN+rVV10 finite-difference Γ-point phonons with their ground state (24 atoms, 12 k-points): 3.8 min on 16 vCPUs (AMD EPYC).", "r²SCAN DFPT permittivity and Born charges with their ground state (24 atoms, 12 k-points, further k-points of its own for the field's response): 6.3 min on 16 vCPUs (Intel Xeon).", "r²SCAN+rVV10 single point with band energies (24 atoms, 12 k-points, bands at 56 k-points): 52 s on 16 vCPUs (Intel Xeon).", "Together these used 2.9 vCPU-hours."]}}